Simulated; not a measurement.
{"formula": "Mn2CuSnGe", "space_group": "Pmma", "property": "plasma frequency and Fermi velocity", "method": {"name": "r²SCAN", "program": "The DFT code and BoltzTraP2 26.3.1", "known_error": "In our tests on 28 metals, its plasma frequencies missed the measured ones by 13% in the median and were mostly too high, most of all in the magnets Fe and FeSn, at 1.7 and 2.6 times the measured."}, "notes": ["BoltzTraP2 interpolated the bands from 5390 irreducible k-points. The sums over the Fermi surface are at 300 K, without spin–orbit coupling. The plasma frequency is Drude's, unscreened. All electrons are taken to have one mean free path λ, which isn't calculated. Correlations that make electrons heavier are left out.", "These are the figures of the magnetic order that is given, and can change much with that order.", "The remaining notes are on the crystal's structure and ground state.", "r²SCAN puts grey tin, the reference for Sn, about 0.1 eV per atom too far below white tin, the metal (against the real difference in Mehl et al., arXiv:2010.07168). So a metal's formation energy can be about 0.1 eV too high for each Sn atom, as our fit to measured intermetallics also finds, with a wide scatter. That changes its energy above the hull only where elemental Sn is a competing phase.", "r²SCAN can give a metal moments that are too large, or that the real one lacks, and can choose the wrong order.", "r²SCAN's large moments on Mn made several metals' volumes over 5% too large in our tests."], "values": {"plasma_frequency_eV": 2.98, "rms_fermi_velocity_1e5_m_per_s": 3.7, "resistivity_times_mean_free_path_1e-16_ohm_m2": 22.4, "lowest_plasma_frequency_eV": 1.99, "highest_plasma_frequency_eV": 3.65, "resistivity_times_mean_free_path_along_best_axis_1e-16_ohm_m2": 17.7, "resistivity_times_mean_free_path_along_worst_axis_1e-16_ohm_m2": 42.9}, "structure": {"cell": {"a": 5.159, "b": 4.367, "c": 7.129}, "sites": [["Mn", "2a", 0, 0, 0], ["Mn", "2e", 0.25, 0, 0.3662], ["Cu", "2d", 0, 0.5, 0.5], ["Sn", "2f", 0.25, 0.5, 0.1374], ["Ge", "2e", 0.25, 0, 0.7013]], "relaxed_in": "r²SCAN", "starting_structure": "a calculated one, made by putting other elements into a structure from the Materials Project or the Crystallography Open Database and relaxing it with the learned potential PET-OMat"}, "ground_state": {"method": "r²SCAN", "program": "dft", "energy_above_hull_meV_per_atom": 75, "magnetic_order": "antiferromagnetic"}, "notes_on_the_results": {"notes": ["The plasma frequency is 3.65 eV along b, 3.05 along a and 1.99 along c, with a root mean square of 2.98. On their own k-mesh, these sums have 0.40 states per eV and atom at the Fermi level.", "The resistivity times λ is 17.7 × 10⁻¹⁶ Ω m² along a, 18.5 along b and 42.9 along c, with a harmonic mean of 22.4."]}, "run_times": {"this_property": ["r²SCAN single point with band energies, 33 runs (20 atoms, 288 k-points, spin-polarised): from 54 s (bands at 56 k-points) to 2.7 min (bands at 320 k-points) on 16 vCPUs (AMD EPYC), summing to 56 min.", "BoltzTraP2, band interpolation and Boltzmann transport, 5 runs (20 atoms, 16 bands): from 5 s (56 irreducible k-points) to 39 s (1,950 irreducible k-points) on 4 vCPUs (AMD EPYC), summing to 68 s.", "BoltzTraP2, band interpolation and Boltzmann transport (20 atoms, 16 bands, 5,390 irreducible k-points): 1.7 min on 32 vCPUs (AMD EPYC).", "Together these used 16 vCPU-hours."]}}